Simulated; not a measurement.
{"formula": "LaFeAl9", "space_group": "P6_3/mmc", "property": "plasma frequency and Fermi velocity", "method": {"name": "r²SCAN", "program": "The DFT code and BoltzTraP2 26.3.1", "known_error": "In our tests on 28 metals, its plasma frequencies missed the measured ones by 13% in the median and were mostly too high, most of all in the magnets Fe and FeSn, at 1.7 and 2.6 times the measured."}, "notes": ["BoltzTraP2 interpolated the bands from 780 irreducible k-points. The sums over the Fermi surface are at 300 K, without spin–orbit coupling. The plasma frequency is Drude's, unscreened. All electrons are taken to have one mean free path λ, which isn't calculated. Correlations that make electrons heavier are left out.", "The remaining notes are on the crystal's structure and ground state.", "r²SCAN puts the magnetic metals Cr, Fe and Co too low in energy beside many of their compounds, so one that has been made can seem unstable, most of all where that element is among its competing phases."], "values": {"plasma_frequency_eV": 3.58, "rms_fermi_velocity_1e5_m_per_s": 4.34, "resistivity_times_mean_free_path_1e-16_ohm_m2": 19.1, "lowest_plasma_frequency_eV": 3.55, "highest_plasma_frequency_eV": 3.66, "resistivity_times_mean_free_path_along_best_axis_1e-16_ohm_m2": 18.8, "resistivity_times_mean_free_path_along_worst_axis_1e-16_ohm_m2": 19.8}, "structure": {"cell": {"a": 7.342, "c": 8.239}, "sites": [["La", "2b", 0, 0, 0.25], ["Fe", "2c", "1/3", "2/3", 0.25], ["Al", "6h", 0.526, 0.052, 0.25], ["Al", "12k", 0.2099, 0.4198, 0.0214]], "relaxed_in": "r²SCAN", "starting_structure": "a guess, made by putting other elements into another crystal's structure, and relaxing or resizing it with learned potentials"}, "ground_state": {"method": "r²SCAN", "program": "dft", "energy_above_hull_meV_per_atom": 9, "magnetic_order": "none"}, "notes_on_the_results": {"notes": ["The plasma frequency is 3.55 eV in the ab plane and 3.66 along c, with a root mean square of 3.58. On their own k-mesh, these sums have 0.46 states per eV and atom at the Fermi level.", "The resistivity times λ is 18.8 × 10⁻¹⁶ Ω m² in the ab plane and 19.8 along c, with a harmonic mean of 19.1."]}, "run_times": {"this_property": ["r²SCAN single point with band energies, 9 runs (22 atoms, 135 k-points): from 10 s (bands at 32 k-points) to 43 s (bands at 780 k-points) on 16 vCPUs (AMD EPYC), summing to 3.4 min.", "BoltzTraP2, band interpolation and Boltzmann transport, 5 runs (22 atoms, 10 bands): from 5 s (32 irreducible k-points) to 14 s (780 irreducible k-points) on 4 vCPUs (AMD EPYC), summing to 39 s.", "Together these used 56 vCPU-minutes."]}}